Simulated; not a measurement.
{"formula": "Au8ZnSn2", "space_group": "C2/m", "property": "plasma frequency and Fermi velocity", "method": {"name": "r²SCAN", "program": "The DFT code and BoltzTraP2 26.3.1", "known_error": "In our tests on 28 metals, its plasma frequencies missed the measured ones by 13% in the median and were mostly too high, most of all in the magnets Fe and FeSn, at 1.7 and 2.6 times the measured."}, "notes": ["BoltzTraP2 interpolated the bands from 2100 irreducible k-points. The sums over the Fermi surface are at 300 K, without spin–orbit coupling. The plasma frequency is Drude's, unscreened. All electrons are taken to have one mean free path λ, which isn't calculated. Correlations that make electrons heavier are left out."], "structure": {"cell": {"a": 14.263, "b": 4.303, "c": 8.086, "beta": 121.31}, "sites": [["Au", "4i", 0.1232, 0, 0.3829], ["Au", "4i", 0.177, 0, 0.9727], ["Au", "4i", 0.3036, 0, 0.7678], ["Au", "4i", 0.4732, 0, 0.1821], ["Zn", "2a", 0, 0, 0], ["Sn", "4i", 0.3595, 0, 0.3814]], "relaxed_in": "r²SCAN", "starting_structure": "a calculated one from the Alexandria database"}, "values": {"plasma_frequency_eV": 5.51, "rms_fermi_velocity_1e5_m_per_s": 8.7, "resistivity_times_mean_free_path_1e-16_ohm_m2": 15.1, "lowest_plasma_frequency_eV": 4.72, "highest_plasma_frequency_eV": 6.25, "resistivity_times_mean_free_path_along_best_axis_1e-16_ohm_m2": 12.5, "resistivity_times_mean_free_path_along_worst_axis_1e-16_ohm_m2": 18.9}, "ground_state": {"method": "r²SCAN", "program": "dft", "energy_above_hull_meV_per_atom": 41, "magnetic_order": "none"}, "notes_on_the_results": {"notes": ["The plasma frequency is 6.25 eV along b, 5.46 at 6° from c and 4.72 at 6° from the normal to the bc plane, with a root mean square of 5.51. On their own k-mesh, these sums have 0.30 states per eV and atom at the Fermi level.", "The resistivity times λ is 12.5 × 10⁻¹⁶ Ω m² along b, 15.4 at 3° from c and 18.9 at 3° from the normal to the bc plane, with a harmonic mean of 15.1."]}, "run_times": {"this_property": ["r²SCAN single point with band energies, 9 runs (11 atoms, 225 k-points): from 14 s (bands at 104 k-points) to 37 s (bands at 700 k-points) on 16 vCPUs (AMD EPYC), summing to 3.9 min.", "BoltzTraP2, band interpolation and Boltzmann transport, 4 runs (11 atoms, 6 bands): from 10 s (104 irreducible k-points) to 24 s (2,100 irreducible k-points) on 4 vCPUs (Intel Xeon), summing to 58 s.", "Together these used 67 vCPU-minutes."]}}